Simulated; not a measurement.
{"formula": "CeCo(PO4)2", "space_group": "C2/m", "property": "effective masses", "method": {"name": "r²SCAN+U without spin–orbit coupling or phonons, as the bare bands' conductivity masses, averaged over each edge's carriers at 300 K", "program": "The DFT code and BoltzTraP2 26.3.1"}, "notes": ["A carrier's mass is the harmonic mean over directions.", "The distance to the next band is the least at one k-point, among the states within 0.1 eV of the edge.", "The masses are averaged over magnetic domains.", "The moments are held in their order, which a real crystal may have lost at 300 K. Another order, even of nearly the same energy, can halve or double a heavy mass.", "Values are capped at 50 mₑ. A heavier mass is only rough, and the interpolation's noise can make it far too light.", "These masses can depend strongly on the U, and with the same U two codes differed by a quarter in one of our tests. Real carriers in such a crystal may hop as small polarons, which are left out.", "The remaining notes are on the crystal's structure and ground state.", "In our tests on oxides, the gap in r²SCAN with a U missed measured ones by 0.5 eV on average, and was about as often too wide as too narrow.", "r²SCAN+U can choose the wrong magnetic order, or give one to a crystal that really has none.", "With a U, an order of the d orbitals can distort a crystal far more than it really does."], "caution": "Some of these results are doubtful; see the notes after them.", "values": {"electron_mass_mₑ": "over 50", "electron_masses_by_direction_mₑ": {"along a": "over 50", "along b": "over 50", "along c": "over 50"}, "electron_density_of_states_mass_mₑ": 32, "effective_density_of_conduction_states_at_300_K_per_cm3": 4.5e+21, "distance_to_the_next_conduction_band_of_its_spin_eV": 0.0, "hole_mass_mₑ": 9.0, "hole_masses_by_direction_mₑ": {"at 12° from c": 5.3, "at 12° from the normal to the bc plane": 9.9, "along b": 22}, "hole_density_of_states_mass_mₑ": 9.1, "effective_density_of_valence_states_at_300_K_per_cm3": 6.9e+20, "distance_to_the_next_valence_band_of_its_spin_eV": 0.03}, "structure": {"cell": {"a": 8.819, "b": 5.12, "c": 6.601, "beta": 90.73}, "sites": [["Ce", "2a", 0, 0, 0], ["Co", "2c", 0, 0, 0.5], ["P", "4i", 0.3344, 0, 0.2121], ["O", "4i", 0.17, 0, 0.2841], ["O", "4i", 0.332, 0, 0.9805], ["O", "8j", 0.0819, 0.2535, 0.7162]], "relaxed_in": "r²SCAN+U (U = 1 eV on Ce and 2.3 eV on Co)", "starting_structure": "a calculated one from the Alexandria database"}, "ground_state": {"method": "r²SCAN+U", "program": "dft", "energy_above_hull_meV_per_atom": 52, "magnetic_order": "antiferromagnetic", "kind_of_order_is_decided_in_this_method": false}, "notes_on_the_results": {"notes": ["Electrons: 50 mₑ along a, 62 along b and 1000 along c, with a harmonic mean of 81. Their density-of-states mass, with all bands and valleys, is 31.6 mₑ. At the edge's own wavevector, the next band of its spin lies 0.05 eV higher. Among the states within 0.1 eV of the edge, that vertical distance falls to zero.", "The gap of these bands, 0.68 eV, is well under HSE06's, 1.52, but HSE06 can overstate the gaps of such compounds, so either may be the nearer.", "The conduction band may be cerium's 4f, which r²SCAN misplaces.", "The magnetic cell is twice as large as the crystal's primitive cell. That folds the bands, so the next band can be the same one, brought from another wavevector.", "The remaining notes are on the crystal's structure and ground state.", "The crystal's relaxation began in space group P-3m1 with 12 atoms in the primitive cell, and didn't keep that symmetry.", "The magnetic order is undecided, since the lowest states are too close to rank with confidence.", "The gap depends on the order: in r²SCAN+U and on the same k-points, another state, with a net moment of 3.0 μB per formula unit, has a gap that is 0.07 eV narrower."], "on_the_method": {"known_error": "We have no test on magnets or on bands as narrow as its electrons' and holes', whose masses depend strongly on the functional and the U, and whose real carriers often hop as small polarons."}}, "run_times": {"this_property": ["r²SCAN+U single point with band energies, 4 runs (24 atoms, 144 k-points, spin-polarised): from 84 s to 3.5 min (both of those: bands at 320 k-points) on 16 vCPUs, summing to 9.8 min.", "BoltzTraP2, band interpolation and Boltzmann transport (24 atoms, 34 bands, 357 irreducible k-points): 10 s on 4 vCPUs (Intel Xeon).", "Together these used 2.6 vCPU-hours."]}}